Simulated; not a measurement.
{"formula": "Ca2Si2O5(OH)2·H2O", "space_group": "Fdd2", "property": "piezoelectric response", "method": {"name": "r²SCAN, from the Berry phases and stresses of strained cells, the Born charges and the vibrations at Γ, at 0 K", "program": "dft", "known_error": "In our tests of r²SCAN on three crystals like wurtzite, d₃₃ was 2 to 20% from the measured one, and a soft crystal's coefficients, or those whose electrons' and atoms' parts largely cancel, can be much further off."}, "notes": ["The H nuclei's zero-point motion is left out, and can change the response greatly where a hydrogen bond is short or a group of atoms turns easily.", "The coefficients are the independent ones of one domain, in Voigt's notation, with x along a and y in the plane of a and b. e is for a held strain, and d for a free crystal. Both change sign in the inverted crystal.", "The remaining notes are on the crystal's structure and ground state.", "The gap in r²SCAN is typically 20 to 30% too narrow, by our tests."], "caution": "Some of these results are doubtful; see the notes after them.", "structure": {"cell": {"a": 11.066, "b": 19.787, "c": 5.991}, "sites": [["Ca", "16b", 0.0895, 0.1743, 0], ["H", "16b", -0.0021, 0.1826, 0.4824], ["H", "16b", 0.047, 0.0294, 0.075], ["Si", "16b", 0.09, 0.0662, 0.4975], ["O", "8a", 0, 0, 0.4988], ["O", "8a", 0, 0, 0.9733], ["O", "16b", 0.0331, 0.124, 0.653], ["O", "16b", 0.0334, 0.2859, 0.8621], ["O", "16b", 0.1217, 0.0877, 0.2476]], "relaxed_in": "r²SCAN", "starting_structure": "a measured one from the Crystallography Open Database"}, "values": {"largest_longitudinal_e_C_per_m2": 0.82, "largest_longitudinal_d_pC_per_N": 6.4, "largest_shear_d_pC_per_N": 5.0, "size_of_hydrostatic_d_pC_per_N": 6.2, "largest_longitudinal_g_mV_m_per_N": 94.6, "largest_thickness_coupling_k2_percent": 7.5, "largest_shear_thickness_coupling_k2_percent": 1.3, "largest_clamped_film_e31f_C_per_m2": 0.18, "largest_harvesting_figure_GPa": 0.51, "e_C_per_m2": {"e15": -0.12, "e24": -0.11, "e31": -0.25, "e32": -0.32, "e33": -0.82}, "d_pC_per_N": {"d15": -2.5, "d24": -2.3, "d31": -0.2, "d32": 0.5, "d33": -6.4}, "elastic_constants_GPa": {"C11": 107, "C12": 22.1, "C13": 36.2, "C22": 126, "C23": 59.3, "C33": 130, "C44": 46.1, "C55": 47.8, "C66": 47.3}}, "ground_state": {"method": "r²SCAN", "program": "dft", "energy_above_hull_meV_per_atom": 0, "magnetic_order": "none"}, "notes_on_the_results": {"notes": ["The longitudinal e is largest in size along c, at −0.82 C/m². Of that, +0.08 comes from the electrons with the atoms held, and −0.90 from the atoms' shifts.", "A plate's most nearly longitudinal thickness vibration has a coupling k² of up to 7.5%, with the plate's normal along c. Along it, the static permittivity with the cell held is 7.1, and the stiffness against stretching is 130 GPa. A shear thickness vibration's k² is up to 1.3%, with the normal along (x, y, z) = (0.00, 0.59, 0.81). Its motion is along (x, y, z) = (0.00, 0.80, −0.59), with an e of 0.17 C/m² in size and a stiffness at zero field of 35.4 GPa. The static permittivity along that normal is 7.2.", "In a film that its substrate holds in the plane, the transverse coefficient e₃₁,f, which is the charge on its faces for a stretch in the plane, is up to 0.18 C/m² in size, with the film's normal along (x, y, z) = (0.00, 0.82, 0.58). With that normal, e₃₁,f is −0.18 C/m² for a stretch along (x, y, z) = (0.00, −0.58, 0.82), against −0.05 for one across that. Of the −0.18, +0.13 comes from the electrons with the atoms held, and −0.31 from the atoms' shifts, to which the vibration at 117 cm⁻¹ (80% O and 14% Ca, by kinetic energy) gives −0.20. The harvesting figure e₃₁,f²/ε is up to 0.51 GPa, with the normal along (x, y, z) = (0.00, 0.82, 0.57), where the film's relative permittivity is 7.5.", "In size, the largest longitudinal d is 6.4 pC/N, along c. The largest voltage coefficient g of a plate with electrodes on its faces, which is d over the free crystal's permittivity, both along its normal, is 94.6 mV m/N, along c. The largest shear coefficient of any cut is 5.0 pC/N in size, with the field along (x, y, z) = (0.00, 0.65, 0.76), and the shear in a plane that contains the field. The hydrostatic coefficient, which is the polarisation that an equal pressure on all sides gives, is 6.2 pC/N in size. For a field along the polar axis, in whichever sense gives the larger result, the least of the three principal strain coefficients is −0.5 pC/N. That is no further from zero than its error of 0.8 pC/N, so its sign isn't settled."]}, "run_times": {"this_property": ["r²SCAN DFPT Γ-point phonons, permittivity and Born charges with their ground state (32 atoms, 32 k-points, further k-points of its own for the field's response): 67 s on 16 vCPUs (AMD EPYC).", "r²SCAN single point with Berry-phase polarisation, 7 runs (32 atoms, 5×5×5 k-mesh): 11 to 21 s each on 16 vCPUs (AMD EPYC), summing to 1.7 min.", "Together these used 45 vCPU-minutes."]}}